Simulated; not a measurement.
{"formula": "W2C", "space_group": "Pbcn", "property": "orbital make-up of the electronic states", "method": {"name": "r²SCAN, with Löwdin's projections of the states", "program": "our DFT code", "known_error": "In our tests on 61 crystals, our DFT code and VASP agreed within 0.05 eV on a centre and 1 point on a share nine times in ten, but another choice of orbitals often changes a share by 10 to 60% of itself, and typically moves a centre by 0.1 eV, or by 0.3 for an early metal's d and 0.7 for a metal's p."}, "notes": ["Our DFT code projects the states on free atoms' orbitals, made orthogonal by Löwdin's method, and our own script averages over energy, so counts and shares are approximate.", "A shell's centre is the mean energy of the middle 80% of its filled states, over all its element's atoms, and its marks are the means around their 10% and 90% points. Its count includes its share of the bonds, so a formally empty shell has one too.", "Energies are from the Fermi level, and states are counted down to −17 eV. A shell may have gaps between its marks, so its centre is a mean and needn't be a level. Weight in a distant band can pull a mark far out, and the centre too.", "Densities of states are of both spins, and are converged to about 5%, except beside narrow peaks and in dips. Those at the Fermi level are averaged over about 0.1 eV, so beside a steep edge they take in its tail.", "The rest of the states lies in shells that aren't named, such as most elements' outer s, or in no orbital, as between the atoms. Most metals' empty p shells aren't projected on, so their neighbours' counts and shares take in part of that weight.", "These states are calculated without spin–orbit coupling, which would split W 5d."], "values": {"filled_shells": {"W 5d": {"electrons_per_atom": 4.9, "centre_eV": -3.98, "lower_mark_eV": -8.6, "upper_mark_eV": -0.9}, "C 2p": {"electrons_per_atom": 3.3, "centre_eV": -6.29, "lower_mark_eV": -8.3, "upper_mark_eV": -3.5}}, "states_at_the_fermi_level_per_eV_per_atom": 0.45, "mean_states_per_eV_per_atom_in_ranges_from_the_fermi_level": {"−1.5 to 0 eV": 0.38, "−0.3 to 0 eV": 0.39, "0 to 0.3 eV": 0.5, "0 to 1.5 eV": 0.6}, "shares_at_the_fermi_level_percent": {"W 5d": 90, "C 2p": 7, "the rest": 4}, "states_at_the_fermi_level_per_eV_per_atom_of_its_element": {"W 5d": 0.61, "C 2p": 0.091}}, "structure": {"cell": {"a": 4.717, "b": 6.081, "c": 5.205}, "sites": [["W", "8d", 0.2443, 0.1236, 0.081], ["C", "4c", 0, 0.379, 0.25]], "relaxed_in": "r²SCAN", "starting_structure": "a calculated one from the Materials Project"}, "ground_state": {"method": "r²SCAN", "program": "our DFT code", "energy_above_hull_meV_per_atom": 110, "magnetic_order": "none"}, "notes_on_the_results": {"notes": ["Within 1.5 eV of the Fermi level the density of states, per eV and atom and averaged over about 0.1 eV, is highest (0.73) at +0.90 eV. Within 1.5 eV of the Fermi level it is lowest (0.27) at the lower end of that range."]}, "run_times": {"this_property": ["Our DFT code, r²SCAN single point with density of states (12 atoms, 336 k-points, 2,002-point k-mesh for the density of states): 22 s on 16 vCPUs (AMD EPYC)."]}}